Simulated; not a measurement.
{"formula": "Dy2NiMnO6", "space_group": "P2_1/c", "property": "effective masses", "method": {"name": "r²SCAN+U without spin–orbit coupling or phonons, as the bare bands' conductivity masses, averaged over each edge's carriers at 300 K", "program": "Our DFT code and BoltzTraP2 26.3.1", "known_error": "We have no test on magnets, whose masses depend strongly on the functional and the U."}, "notes": ["A carrier's mass is the harmonic mean over directions.", "The distance to the next band is the least at one k-point, among the states within 0.1 eV of the edge.", "A density-of-states mass is that of one band with both spins which would hold as many carriers.", "Real 4f levels, which are left out, can lie within the gap, and then take the place of a band edge.", "The moments are held in their order, which a real crystal may have lost at 300 K. Another order, even of nearly the same energy, can halve or double a heavy mass.", "These masses can depend strongly on the U, and with the same U two codes differed by a quarter in one of our tests. Real carriers in such a crystal may hop as small polarons, which are left out.", "Coordinates of k are in the reciprocal axes of the conventional cell.", "The remaining notes are on the crystal's structure and ground state.", "Dy is calculated as trivalent, with its 4f electrons held in the core, so their moment and levels are left out. Its PAW file is pslibrary's, regenerated with an added f projector that was set by agreement with VASP.", "In our tests on oxides, the gap in r²SCAN with a U missed measured ones by 0.5 eV on average, and was about as often too wide as too narrow.", "r²SCAN+U can choose the wrong magnetic order, or give one to a crystal that really has none."], "caution": "Some of these results are doubtful; see the notes after them.", "structure": {"cell": {"a": 5.211, "b": 5.541, "c": 9.083, "beta": 124.54}, "sites": [["Dy", "4e", 0.2296, 0.0717, 0.749], ["Ni", "2a", 0, 0, 0], ["Mn", "2d", 0.5, 0, 0.5], ["O", "4e", 0.1512, 0.1872, 0.4487], ["O", "4e", 0.2614, 0.7082, 0.444], ["O", "4e", 0.364, 0.0342, 0.2581]], "relaxed_in": "r²SCAN+U (U = 2.4 eV on Ni and 1.7 eV on Mn)", "starting_structure": "a calculated one from the Open Quantum Materials Database"}, "values": {"electron_mass_mₑ": 2.5, "electron_masses_by_direction_mₑ": {"along b": 1.9, "normal to the ab plane": 2.1, "along a": 4.3}, "electron_density_of_states_mass_mₑ": 2.8, "effective_density_of_conduction_states_at_300_K_per_cm3": 1.2e+20, "conduction_bottom_at": "zone-boundary point k = (0.5, 0.5, −0.5)", "distance_to_the_next_conduction_band_of_its_spin_eV": 0.0, "distance_to_the_conduction_bottom_of_the_other_spin_eV": 0.81, "hole_mass_mₑ": 2.2, "hole_masses_by_direction_mₑ": {"at 5° from the normal to the ab plane": 1.5, "along b": 2.7, "at 5° from a": 3.3}, "hole_density_of_states_mass_mₑ": 1.9, "effective_density_of_valence_states_at_300_K_per_cm3": 6.7e+19, "valence_top_at": "zone-boundary point k = (0.5, 0, 0)", "distance_to_the_next_valence_band_of_its_spin_eV": 0.0, "distance_to_the_valence_top_of_the_other_spin_eV": 0.41}, "ground_state": {"method": "r²SCAN+U", "program": "our DFT code", "energy_above_hull_meV_per_atom": 0, "magnetic_order_without_4f_moments": "ferromagnetic"}, "notes_on_the_results": {"notes": ["Two bands of one spin meet at the conduction bottom."]}, "run_times": {"this_property": ["Our DFT code, r²SCAN+U single point with band energies, 5 runs (20 atoms, 200 k-points, spin-polarised): from 34 s (bands at 77 k-points) to 56 s (bands at 320 k-points) on 16 vCPUs (AMD EPYC), summing to 3.9 min.", "BoltzTraP2, band interpolation and Boltzmann transport (20 atoms, 10 bands, 587 irreducible k-points): 9 s on 4 vCPUs (AMD EPYC).", "Together these used 63 vCPU-minutes."]}}